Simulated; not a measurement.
{"material": "amorphous Al₀.₉Sc₀.₁O₁.₅ on 4H-SiC", "family": "amorphous insulators on GaN and silicon carbide", "design": {"channel": "4H-SiC", "host": "Al", "guest": "Sc", "share": 0.1, "nitrogen": 0}, "what": "one cell of amorphous Al₀.₉Sc₀.₁O₁.₅", "formula": "Al45Sc5O75", "method": "Quenched from the melt with the learned potential PET-MAD, which also gave the vibrations, and relaxed with its cell in r²SCAN (our DFT code). The gap with vibrations is from one snapshot, so its difference from the gap at rest is noisy. A gap is at Γ. It passes over one filled level for every 20 anions, and up to as many empty ones that are spread over fewer than ten atoms. Our DFT code is version 0.2.0, and VASP is version 6.6.1, in our patched build r10. PET-MAD gives forces in two ways, as the gradient of its energy and by a quicker direct prediction, which needn't agree with it. This cell was quenched with the gradient, and the glasses in the method's own check against measurements with the direct forces. The optical permittivity is from r²SCAN in VASP.", "check_against_measurements": {"summary": "Barriers for holes were compared with 18 photoemission values from three groups, mostly of simple oxides on GaN. A change of insulator within one group's values was 0.63 eV off, against 1.03 eV for predicting no change, but among the metal oxides alone it was hardly better than predicting no change. Barriers for electrons failed the same check (1.6 eV off, no better than no change), and oxynitrides, the interface's own dipole and the other properties are unchecked.", "properties": {"barrier for holes": {"bar": "missed, with an error in a change of 0.63 eV, where 0.5 was allowed and predicting no change gives 1.03", "least_change_taken_as_resolved": "0.65 eV"}}, "failed": {"barrier for electrons": "an error in a change of 1.63 eV, against a bar of 0.50 and 1.60 for predicting no change"}}, "known_limit": "Against 12 measured cases on GaN and SiC, ten of this method's conduction edges were within about 0.8 eV, as often high as low. MgO's was about 3 eV too low, and that of an oxide of Al and Ti 1.5 eV too high. So a change in the barrier for electrons between insulators was no better than predicting none.", "caveats": ["By our own rule, a cell is partly crystallised if its cations' strongest Bragg peak is over half a perfect crystal's. Glassy ones have 0.15 to 0.4 of it, and some lie between.", "The hybrid's gaps of these glasses can miss those of real films by about 2 eV either way. Silica's is 9.9 eV against a measured 8.9 (Afanas'ev and Stesmans, 2000), and MgO's barriers on GaN are 2.3 eV for holes and 0.1 for electrons, against a measured 1.2 and 2.8 (Supardan and colleagues, 2019)."], "quench_ps": 13.8, "partly_crystallised": false, "density_g_cm3": 3.102, "optical_permittivity_zz": 2.863, "gap_ev": {"r2scan": 4.639, "hse06": 5.73, "dielectric_dependent_pbe0": 7.467, "dielectric_dependent_pbe0_with_vibrations": 7.095}, "cations": {"Al": {"anions_around": 4.556, "median_bond_angstrom": 1.811}, "Sc": {"anions_around": 6.4, "median_bond_angstrom": 2.152}}, "largest_force_left_ev_angstrom": 0.023, "structure_from_learned_potential": {"lattice_angstrom": [[11.232, 0.0, 0.0], [0.0, 11.232, 0.0], [0.0, 0.0, 11.232]], "sites_fractional": [["O", 0.5355, 0.1187, 0.9739], ["O", 0.3503, 0.9444, 0.5791], ["O", 0.2469, 0.7364, 0.4396], ["O", 0.4261, 0.9448, 0.832], ["Al", 0.1409, 0.791, 0.7703], ["Al", 0.0375, 0.2479, 0.4538], ["Al", 0.4506, 0.0612, 0.5619], ["Al", 0.6876, 0.6678, 0.2904], ["O", 0.7497, 0.3223, 0.2051], ["O", 0.3145, 0.3029, 0.4672], ["Al", 0.1821, 0.6839, 0.2884], ["Al", 0.598, 0.3996, 0.189], ["Sc", 0.5973, 0.0432, 0.8129], ["O", 0.6998, 0.7677, 0.419], ["O", 0.1142, 0.8341, 0.25], ["O", 0.2599, 0.0953, 0.8726], ["O", 0.3887, 0.5435, 0.6592], ["Al", 0.1059, 0.767, 0.5008], ["Al", 0.6151, 0.1447, 0.3489], ["Al", 0.339, 0.4552, 0.7759], ["O", 0.9572, 0.5335, 0.9826], ["Al", 0.9821, 0.5179, 0.4287], ["Al", 0.7723, 0.2744, 0.052], ["Al", 0.896, 0.3382, 0.2491], ["O", 0.6921, 0.9065, 0.0333], ["Al", 0.1851, 0.1669, 0.212], ["Al", 0.3628, 0.1299, 0.9948], ["Al", 0.9328, 0.6842, 0.9071], ["O", 0.5408, 0.2851, 0.2853], ["O", 0.6571, 0.5148, 0.3023], ["O", 0.3241, 0.1187, 0.2662], ["O", 0.5514, 0.6489, 0.7725], ["O", 0.9731, 0.095, 0.4542], ["Al", 0.9601, 0.3861, 0.9248], ["O", 0.1156, 0.2596, 0.3176], ["Sc", 0.6836, 0.4283, 0.4629], ["O", 0.775, 0.1189, 0.0683], ["O", 0.0676, 0.6465, 0.1654], ["Al", 0.5373, 0.3006, 0.9094], ["Sc", 0.8682, 0.9631, 0.9631], ["O", 0.9165, 0.8411, 0.8332], ["O", 0.7629, 0.6864, 0.943], ["O", 0.2719, 0.4972, 0.9082], ["Al", 0.96, 0.7614, 0.2168], ["Al", 0.2393, 0.3571, 0.9897], ["Al", 0.8003, 0.8978, 0.4321], ["Al", 0.3088, 0.4913, 0.2011], ["O", 0.116, 0.206, 0.593], ["Al", 0.115, 0.1399, 0.9232], ["O", 0.7154, 0.4941, 0.7475], ["O", 0.3852, 0.2867, 0.9726], ["O", 0.4657, 0.5024, 0.1517], ["O", 0.1044, 0.3076, 0.9041], ["O", 0.2911, 0.747, 0.7739], ["O", 0.1807, 0.4553, 0.1018], ["O", 0.9534, 0.8356, 0.0739], ["O", 0.2091, 0.1956, 0.0604], ["O", 0.3589, 0.1421, 0.6637], ["Al", 0.4558, 0.66, 0.1231], ["O", 0.8919, 0.2843, 0.3965], ["Al", 0.3984, 0.2422, 0.3407], ["Al", 0.0951, 0.9191, 0.0941], ["Al", 0.4172, 0.692, 0.7022], ["O", 0.6265, 0.2225, 0.7936], ["O", 0.6281, 0.3488, 0.0315], ["O", 0.9543, 0.4791, 0.277], ["O", 0.8573, 0.4988, 0.5276], ["Al", 0.2715, 0.2527, 0.6042], ["O", 0.81, 0.7027, 0.1973], ["O", 0.7763, 0.0423, 0.829], ["O", 0.2331, 0.3528, 0.7157], ["O", 0.3839, 0.9883, 0.0791], ["O", 0.593, 0.7168, 0.1692], ["O", 0.8849, 0.6353, 0.7567], ["Al", 0.369, 0.8303, 0.4694], ["O", 0.4854, 0.4109, 0.8102], ["O", 0.9511, 0.3413, 0.0974], ["O", 0.0828, 0.4062, 0.4805], ["Al", 0.2079, 0.3846, 0.3777], ["Al", 0.3044, 0.0043, 0.7405], ["O", 0.0061, 0.153, 0.7821], ["O", 0.3049, 0.6578, 0.1758], ["Al", 0.7175, 0.7581, 0.0747], ["O", 0.7369, 0.0391, 0.4032], ["O", 0.0901, 0.0427, 0.2139], ["O", 0.8112, 0.1965, 0.634], ["O", 0.4766, 0.124, 0.4257], ["Sc", 0.2246, 0.6581, 0.9901], ["Al", 0.4208, 0.9969, 0.2368], ["Al", 0.8603, 0.4965, 0.686], ["O", 0.8784, 0.9056, 0.5737], ["Al", 0.024, 0.5, 0.1295], ["Al", 0.5572, 0.4911, 0.6871], ["Al", 0.0451, 0.9617, 0.3415], ["Al", 0.0821, 0.2955, 0.7344], ["O", 0.8389, 0.2873, 0.9061], ["O", 0.0334, 0.0298, 0.9908], ["O", 0.0487, 0.7541, 0.6445], ["Al", 0.6441, 0.223, 0.6308], ["Al", 0.842, 0.1788, 0.7894], ["O", 0.9095, 0.8798, 0.3225], ["O", 0.0275, 0.6682, 0.4061], ["Al", 0.7069, 0.6495, 0.7961], ["O", 0.576, 0.3593, 0.597], ["O", 0.3137, 0.3449, 0.2547], ["O", 0.4177, 0.8792, 0.3327], ["O", 0.5878, 0.0688, 0.6328], ["O", 0.2108, 0.8511, 0.0055], ["Al", 0.8854, 0.7886, 0.6862], ["Al", 0.3629, 0.8753, 0.965], ["O", 0.4763, 0.7609, 0.5667], ["O", 0.0889, 0.6954, 0.8836], ["O", 0.6139, 0.567, 0.5457], ["Al", 0.8217, 0.1584, 0.4722], ["O", 0.2189, 0.5306, 0.3287], ["O", 0.1563, 0.9456, 0.7302], ["Al", 0.6376, 0.0483, 0.0804], ["Al", 0.6277, 0.7192, 0.556], ["Sc", 0.0306, 0.0137, 0.615], ["O", 0.7258, 0.7591, 0.6727], ["O", 0.4149, 0.7302, 0.9913], ["O", 0.6834, 0.2375, 0.4616], ["O", 0.5718, 0.0528, 0.2215], ["O", 0.109, 0.9228, 0.4792], ["O", 0.9674, 0.4018, 0.7519]]}, "structure_after_r2scan": {"lattice_angstrom": [[11.218, 0.181, -0.007], [0.181, 11.363, -0.125], [-0.007, -0.125, 11.087]], "sites_fractional": [["O", 0.5314, 0.1094, 0.9736], ["O", 0.3501, 0.9496, 0.5742], ["O", 0.2489, 0.7365, 0.4428], ["O", 0.4294, 0.9415, 0.825], ["Al", 0.1375, 0.7983, 0.7848], ["Al", 0.0381, 0.2501, 0.4519], ["Al", 0.4514, 0.0622, 0.56], ["Al", 0.6916, 0.6652, 0.2903], ["O", 0.7559, 0.335, 0.1879], ["O", 0.318, 0.3044, 0.4679], ["Al", 0.1814, 0.6831, 0.2934], ["Al", 0.5973, 0.4002, 0.1884], ["Sc", 0.5986, 0.0422, 0.8096], ["O", 0.7015, 0.7674, 0.421], ["O", 0.1159, 0.8324, 0.2516], ["O", 0.2588, 0.0907, 0.8698], ["O", 0.3853, 0.552, 0.6576], ["Al", 0.108, 0.7675, 0.5083], ["Al", 0.6163, 0.1399, 0.3482], ["Al", 0.334, 0.4624, 0.7696], ["O", 0.9572, 0.5316, 0.9836], ["Al", 0.9834, 0.5218, 0.4316], ["Al", 0.7507, 0.2637, 0.0445], ["Al", 0.8993, 0.3443, 0.242], ["O", 0.6915, 0.9021, 0.0302], ["Al", 0.185, 0.1616, 0.2114], ["Al", 0.3619, 0.1252, 0.9916], ["Al", 0.9338, 0.6764, 0.9053], ["O", 0.5464, 0.2806, 0.2792], ["O", 0.6595, 0.5153, 0.3029], ["O", 0.3273, 0.1194, 0.2644], ["O", 0.5507, 0.653, 0.773], ["O", 0.976, 0.0964, 0.4539], ["Al", 0.9585, 0.381, 0.935], ["O", 0.1223, 0.2592, 0.3187], ["Sc", 0.6868, 0.4283, 0.4637], ["O", 0.7645, 0.1141, 0.0727], ["O", 0.0681, 0.6468, 0.1672], ["Al", 0.5257, 0.3049, 0.9011], ["Sc", 0.8672, 0.9631, 0.9659], ["O", 0.9171, 0.8371, 0.8382], ["O", 0.7655, 0.6843, 0.9433], ["O", 0.2685, 0.4985, 0.9067], ["Al", 0.9613, 0.7647, 0.2167], ["Al", 0.2386, 0.359, 0.9851], ["Al", 0.7995, 0.8966, 0.4352], ["Al", 0.3124, 0.4921, 0.2045], ["O", 0.1181, 0.2083, 0.5916], ["Al", 0.1153, 0.1383, 0.9241], ["O", 0.7159, 0.4974, 0.7504], ["O", 0.3788, 0.2808, 0.9603], ["O", 0.4679, 0.5041, 0.1548], ["O", 0.1063, 0.3054, 0.9027], ["O", 0.292, 0.7568, 0.7825], ["O", 0.1874, 0.4591, 0.1023], ["O", 0.9541, 0.8434, 0.079], ["O", 0.2102, 0.1921, 0.0605], ["O", 0.3591, 0.143, 0.665], ["Al", 0.4556, 0.66, 0.1267], ["O", 0.8922, 0.2826, 0.3876], ["Al", 0.4025, 0.2427, 0.3375], ["Al", 0.0946, 0.921, 0.0938], ["Al", 0.4153, 0.6974, 0.7037], ["O", 0.617, 0.2212, 0.7929], ["O", 0.612, 0.3421, 0.0284], ["O", 0.9523, 0.4839, 0.279], ["O", 0.8575, 0.498, 0.5276], ["Al", 0.2721, 0.2533, 0.6032], ["O", 0.8123, 0.7055, 0.1981], ["O", 0.7795, 0.0461, 0.8281], ["O", 0.2312, 0.3576, 0.7133], ["O", 0.3805, 0.9819, 0.0735], ["O", 0.5945, 0.7139, 0.1691], ["O", 0.8869, 0.6339, 0.7526], ["Al", 0.3681, 0.8312, 0.4671], ["O", 0.4813, 0.4193, 0.8078], ["O", 0.9754, 0.3463, 0.1006], ["O", 0.082, 0.4067, 0.4806], ["Al", 0.2098, 0.3851, 0.378], ["Al", 0.3042, 0.0029, 0.7356], ["O", 0.0085, 0.1531, 0.7805], ["O", 0.3053, 0.6572, 0.1822], ["Al", 0.7172, 0.7573, 0.0756], ["O", 0.7397, 0.0385, 0.4025], ["O", 0.0933, 0.0399, 0.2171], ["O", 0.8107, 0.1967, 0.6337], ["O", 0.4791, 0.1283, 0.4267], ["Sc", 0.2236, 0.6557, 0.996], ["Al", 0.4183, 0.992, 0.2321], ["Al", 0.86, 0.4944, 0.6875], ["O", 0.8767, 0.9053, 0.5781], ["Al", 0.0289, 0.5008, 0.132], ["Al", 0.5575, 0.4966, 0.6884], ["Al", 0.0459, 0.9605, 0.3443], ["Al", 0.0828, 0.2958, 0.7348], ["O", 0.8386, 0.2824, 0.9137], ["O", 0.0309, 0.0332, 0.991], ["O", 0.0507, 0.7574, 0.6525], ["Al", 0.6432, 0.2233, 0.6286], ["Al", 0.8464, 0.1779, 0.7893], ["O", 0.9113, 0.88, 0.3267], ["O", 0.0297, 0.669, 0.4136], ["Al", 0.7066, 0.652, 0.7958], ["O", 0.5818, 0.3637, 0.5984], ["O", 0.3194, 0.3476, 0.2547], ["O", 0.415, 0.8774, 0.3291], ["O", 0.5905, 0.0691, 0.6286], ["O", 0.2052, 0.8519, 0.9956], ["Al", 0.886, 0.788, 0.6882], ["Al", 0.3594, 0.8688, 0.9534], ["O", 0.4751, 0.7629, 0.5673], ["O", 0.0891, 0.6902, 0.8864], ["O", 0.615, 0.5694, 0.5467], ["Al", 0.824, 0.1598, 0.4672], ["O", 0.218, 0.5304, 0.3326], ["O", 0.1551, 0.9467, 0.7306], ["Al", 0.6311, 0.0404, 0.08], ["Al", 0.6275, 0.7201, 0.5574], ["Sc", 0.0273, 0.0137, 0.6184], ["O", 0.7249, 0.7615, 0.6756], ["O", 0.4109, 0.7271, 0.9948], ["O", 0.6845, 0.2378, 0.4579], ["O", 0.5686, 0.044, 0.2232], ["O", 0.108, 0.9205, 0.4836], ["O", 0.961, 0.3956, 0.7558]]}, "run_times": ["r²SCAN and HSE06 on the channel's crystal in our DFT code (8 atoms): 8 s on 16 vCPUs (Intel Xeon).", "melt and quench of the insulator on the channel with PET-MAD, 10 runs (295 atoms): 708 to 4,097 s each on 16 vCPUs (AMD EPYC, Intel Xeon).", "r²SCAN relaxation of the stack in our DFT code, 10 runs (391 atoms): 145 to 469 s each on 16 vCPUs (AMD EPYC, Intel Xeon).", "melt, quench and vibrations of the glass with PET-MAD, on its energy's gradient, 6 runs (125 atoms): 2,994 to 4,761 s each on 4 vCPUs (AMD EPYC, Intel Xeon).", "r²SCAN relaxation of the glass in our DFT code, 6 runs (125 atoms): 98 to 219 s each on 16 vCPUs (AMD EPYC).", "levels of the glass in our DFT code, once with HSE06 and twice with dielectric-dependent PBE0, 6 runs (125 atoms): 138 to 210 s each on 16 vCPUs (AMD EPYC)."]}